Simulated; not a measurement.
{"formula": "CsGdHgS3", "space_group": "Cmcm", "property": "Bader charges", "method": {"name": "r²SCAN+rVV10, with Bader's analysis of the density", "program": "our DFT code", "known_error": "In our tests on over 100 crystals, our DFT code's and VASP's mean charges of an element differed by 0.01 e in the median, and by about 0.3 e at most, in perchlorates, where our DFT code's match a calculation with all the electrons."}, "notes": ["A Bader charge is not an oxidation state: in a salt it's usually smaller, and in an alloy it also counts how the atoms share the space.", "Our own script averages the atoms' charges, and gives any maximum of the density on a bond between two like atoms of a non-metal or metalloid to those atoms.", "The values leave out spin–orbit coupling.", "The remaining notes are on the crystal's structure and ground state.", "The gap in r²SCAN+rVV10 is typically 20 to 30% too narrow, by our tests.", "r²SCAN+rVV10 can choose the wrong magnetic order, or give one to a crystal that really has none."], "values": {"mean_charges_e": {"Cs": 0.83, "Gd": 1.94, "Hg": 0.39, "S": -1.05}, "mean_basin_volumes_Å3": {"Cs": 36.8, "Gd": 16.6, "Hg": 22.6, "S": 31.5}}, "structure": {"cell": {"a": 4.145, "b": 15.344, "c": 10.726}, "sites": [["Cs", "4c", 0, 0.2629, 0.25], ["Gd", "4a", 0, 0, 0], ["Hg", "4c", 0, 0.5533, 0.25], ["S", "4c", 0, 0.9454, 0.25], ["S", "8f", 0, 0.3799, 0.541]], "relaxed_in": "r²SCAN+rVV10", "starting_structure": "a calculated one, made by putting other elements into a structure from the Materials Project or the Crystallography Open Database and relaxing it with the learned potential PET-OMat"}, "ground_state": {"method": "r²SCAN+rVV10", "program": "our DFT code", "energy_above_hull_meV_per_atom": 1, "magnetic_order": "antiferromagnetic"}, "run_times": {"this_property": ["Our DFT code, r²SCAN+rVV10 single point with Bader charges (24 atoms, 72 k-points, spin-polarised): 86 s on 16 vCPUs (Intel Xeon)."]}}